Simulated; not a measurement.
{"formula": "Sn6SiO8", "space_group": "F-43m", "property": "band gap under pressure", "method": {"name": "r²SCAN, from cells of slightly less and more volume with the shape and atoms relaxed, at 0 K", "program": "dft", "known_error": "In our tests of r²SCAN on nine mostly stiff crystals without moments, the gap's dE/d ln V was on average 1.0 eV from the measured one and its dE/dP 7 meV per GPa, though a soft crystal's error per GPa can be many times that."}, "notes": ["The slopes leave out spin–orbit coupling, which can change them.", "The remaining notes are on the crystal's structure and ground state.", "The gap in r²SCAN is typically 20 to 30% too narrow, by our tests."], "caution": "The crystal's structure or ground state is in some doubt; see the notes after the results.", "structure": {"cell": {"a": 10.359}, "sites": [["Sn", "24f", 0.241, 0, 0], ["Si", "4c", 0.25, 0.25, 0.25], ["O", "16e", 0.158, 0.158, 0.158], ["O", "16e", 0.8965, 0.8965, 0.8965]], "relaxed_in": "r²SCAN", "starting_structure": "a calculated one from the Open Quantum Materials Database"}, "values": {"gap_slope_with_pressure_meV_per_GPa": -120, "gap_slope_with_log_volume_eV": 5.11, "least_direct_gap_slope_with_log_volume_eV": 4.9, "hydrostatic_bulk_modulus_GPa": 42.5}, "ground_state": {"method": "r²SCAN", "program": "dft", "energy_above_hull_meV_per_atom": 54, "band_gap_eV": 1.76, "band_gap_with_spin_orbit_eV": 1.75, "magnetic_order": "none"}, "notes_on_the_results": {"notes": ["With 2% less and more volume (steps of 0.02 in ln V), and the shape and atoms relaxed, the pressure changes by +0.90 and −0.80 GPa, which is a bulk modulus of 42.5 GPa.", "The r²SCAN gap changes by −105 meV when squeezed and by +100 meV when stretched, so dE/d ln V is 5.11 eV and dE/dP is −120.3 meV per GPa.", "The least direct gap changes by −100 meV when squeezed and by +95 meV when stretched, so its dE/d ln V is 4.90 eV and its dE/dP is −115.2 meV per GPa.", "The remaining notes are on the crystal's structure and ground state.", "Another structure of this formula, a measured one (COD 9010609) in space group P6_3mc, lies 9 meV per atom below the crystal."]}, "run_times": {"this_property": ["r²SCAN relaxation in a fixed cell, 3 runs (15 atoms, 5×5×5 k-mesh): from 50 s (3 steps) to 86 s (5 steps) on 4 vCPUs (Intel Xeon), summing to 3.7 min.", "r²SCAN single point with band energies, 3 runs (15 atoms, bands at 10 k-points): from 12 s (3×3×3 k-mesh) to 20 s (4×4×4 k-mesh) on 4 vCPUs (Intel Xeon), summing to 47 s.", "Together these used 18 vCPU-minutes."]}}